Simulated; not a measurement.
{"material": "Na(110) on Mg-ended MgB₂(0001) (aluminium diboride structure)", "family": "metal films on borides", "design": {"metal": "Na(110)", "substrate": "MgB2(0001):Mg"}, "interface": "Na(110) on Mg-ended MgB₂(0001) (aluminium diboride structure)", "metal_structure": "bcc", "model": "A clean film on a clean face, at 0 K. It is strained to a common cell with at least six of its atoms to a layer, and never to a smaller one or a multiple of that, even where the two lattices match, so it usually meets the face at many different sites. The work of adhesion is the work to part them, or twice the metal's surface energy if that is less. The contact angle follows from it by the Young–Dupré equation.", "method": "r²SCAN+rVV10 with PAW at 450 eV, in the DFT code. The learned potential PET-MAD searched for the face's reconstruction and the film's placing, and DFT relaxed the lowest that it found, with the ceramic's lower half held and the film's outer layers rigid. There is no dipole correction. Each material's crystal and surface energy, and an insulator's band edges, were calculated once beforehand, and aren't among this design's timed runs.", "check_against_measurements": {"summary": "The work of adhesion was compared with published wetting, mostly read at second hand (Samsonov 1973, Passerone 2006 and 2007, and others). Nearly all is of liquid drops, whose works were divided by 0.78, the median ratio of the liquids' measured tensions to the calculated surface energies. On 18 pairs, changes were 1.21 J/m² off, against 1.36 for predicting none. All 18 were calculated to wet fully, though 13 were measured at over 90°, perhaps on oxidised faces. Each value is then twice the metal's surface energy, whatever the substrate. With one disputed pair, Cu on TiB₂, the method is no better than predicting no change. The height is unchecked. Those pairs are all on TiB₂, ZrB₂ and HfB₂, so the other borides are unchecked, as are films of Sb, Bi and compounds.", "properties": {"work of adhesion": {"bar": "missed, with an error in a change of 1.21 J/m² where at most 0.45 was allowed, and 55% of signs right where 80% were needed", "least_change_taken_as_resolved": "1.3 J/m²"}}}, "warnings": ["This face's ending names its highest atoms, or an ionic crystal's highest cation, which needn't make up its whole outer plane."], "work_of_adhesion_J_per_m2": 0.53, "work_to_part_J_per_m2": 0.98, "work_to_part_before_sides_relax_J_per_m2": 0.99, "work_to_part_by_PET_MAD_J_per_m2": 0.74, "given_back_as_sides_relax_J_per_m2": {"film": 0.01, "ceramic": 0.0}, "contact_angle_degrees": 0, "metal_surface_energy_J_per_m2": 0.26, "ceramic_surface_energy_mean_of_both_faces_J_per_m2": 2.31, "first_layer_above_highest_ceramic_atom_angstrom": 2.98, "first_layer_to_nearest_ceramic_atom": {"Na–Mg": {"least_angstrom": 3.14, "mean_angstrom": 3.26, "film_atoms": 6, "film_atoms_near_the_least": 6, "near_means_within_angstrom": 0.35}, "Na–B": {"least_angstrom": 4.64, "mean_angstrom": 4.74, "film_atoms": 6, "film_atoms_near_the_least": 6, "near_means_within_angstrom": 0.35}}, "in_the_top_angstrom_of_a_cell_of_the_bare_face": "1 Mg", "area_angstrom2": 73.3, "film_principal_strains": [0.0172, -0.0408], "angle_as_laid_between_film_shortest_in_plane_bond_and_face_shortest_repeat_degrees": 13.9, "k_mesh": [3, 3, 1], "crystals": ["MgB₂ is indexed in P6/mmm, with a = 3.067 Å, c = 3.504 Å, as DFT relaxed it. It started from the Crystallography Open Database's entry 1000026, which PET-MAD relaxed first."], "structure_relaxed_by_PET_MAD": {"cell_angstrom": [[7.669, -2.657, 0.0], [4.601, 7.97, 0.0], [0.0, 0.0, 31.763]], "elements": ["Mg", "Mg", "Mg", "Mg", "Mg", "Mg", "Mg", "Mg", "Mg", "B", "B", "B", "B", "B", "B", "B", "B", "B", "B", "B", "B", "B", "B", "B", "B", "B", "B", "Mg", "Mg", "Mg", "Mg", "Mg", "Mg", "Mg", "Mg", "Mg", "B", "B", "B", "B", "B", "B", "B", "B", "B", "B", "B", "B", "B", "B", "B", "B", "B", "B", "Mg", "Mg", "Mg", "Mg", "Mg", "Mg", "Mg", "Mg", "Mg", "B", "B", "B", "B", "B", "B", "B", "B", "B", "B", "B", "B", "B", "B", "B", "B", "B", "B", "Na", "Na", "Na", "Na", "Na", "Na", "Na", "Na", "Na", "Na", "Na", "Na", "Na", "Na", "Na", "Na", "Na", "Na", "Na", "Na", "Na", "Na", "Na", "Na"], "positions_angstrom": [[3.089, 5.293, 14.118], [6.146, 5.323, 14.061], [9.204, 5.306, 14.132], [1.529, 2.652, 14.144], [4.625, 2.646, 14.138], [7.68, 2.666, 14.13], [4.592, 7.946, 14.078], [3.057, 0.002, 14.131], [6.138, -0.02, 14.132], [7.672, 0.88, 12.453], [3.071, 3.532, 12.449], [6.141, 3.531, 12.437], [6.134, -1.776, 12.437], [1.538, 0.885, 12.439], [4.605, 0.881, 12.452], [9.206, 3.534, 12.441], [4.601, 6.19, 12.424], [7.678, 6.197, 12.433], [9.206, 1.763, 12.449], [4.603, 4.416, 12.433], [7.677, 4.422, 12.433], [7.671, -0.887, 12.443], [3.071, 1.767, 12.45], [6.14, 1.764, 12.451], [10.733, 4.42, 12.432], [6.14, 7.085, 12.426], [4.604, -0.888, 12.444], [3.066, 5.309, 10.696], [6.137, 5.311, 10.696], [9.203, 5.313, 10.695], [1.534, 2.657, 10.7], [4.602, 2.653, 10.699], [7.67, 2.654, 10.699], [-0.001, 0.001, 10.696], [3.07, 0.003, 10.697], [6.136, 0.001, 10.7], [7.669, 0.886, 8.992], [3.068, 3.542, 8.992], [6.135, 3.542, 8.992], [6.135, -1.771, 8.992], [1.534, 0.886, 8.992], [4.601, 0.886, 8.992], [9.202, 3.542, 8.992], [4.601, 6.199, 8.992], [7.669, 6.199, 8.992], [9.202, 1.771, 8.992], [4.601, 4.428, 8.992], [7.669, 4.428, 8.992], [7.669, -0.886, 8.992], [3.067, 1.771, 8.992], [6.135, 1.771, 8.992], [10.736, 4.428, 8.992], [6.135, 7.084, 8.992], [4.601, -0.886, 8.992], [3.073, 5.312, 7.206], [6.141, 5.312, 7.206], [9.208, 5.312, 7.206], [1.54, 2.655, 7.206], [4.607, 2.655, 7.206], [7.674, 2.655, 7.206], [0.006, -0.001, 7.206], [3.073, -0.001, 7.206], [6.141, -0.001, 7.206], [7.671, 0.88, 5.5], [3.069, 3.537, 5.5], [6.137, 3.537, 5.5], [6.137, -1.776, 5.5], [1.536, 0.88, 5.5], [4.603, 0.88, 5.5], [9.204, 3.537, 5.5], [4.603, 6.194, 5.5], [7.671, 6.194, 5.5], [9.217, 1.774, 5.5], [4.616, 4.431, 5.5], [7.684, 4.431, 5.5], [7.684, -0.882, 5.5], [3.082, 1.774, 5.5], [6.15, 1.774, 5.5], [10.751, 4.431, 5.5], [6.15, 7.087, 5.5], [4.616, -0.882, 5.5], [9.886, 3.614, 17.187], [12.764, 5.762, 17.224], [15.465, 8.005, 17.219], [13.721, 2.134, 17.215], [16.517, 4.443, 17.186], [11.666, 9.271, 17.208], [7.986, 4.207, 20.247], [10.797, 6.431, 20.233], [13.604, 8.641, 20.258], [11.817, 2.889, 20.24], [14.638, 5.091, 20.26], [17.434, 7.316, 20.244], [9.922, 3.558, 23.286], [12.734, 5.772, 23.286], [15.546, 7.985, 23.286], [13.756, 2.23, 23.286], [16.568, 4.443, 23.286], [11.711, 9.314, 23.286], [8.005, 4.222, 26.263], [10.817, 6.436, 26.263], [13.628, 8.65, 26.263], [11.839, 2.894, 26.263], [14.651, 5.108, 26.263], [17.463, 7.321, 26.263]]}, "structure_relaxed_by_DFT": {"cell_angstrom": [[7.669, -2.657, 0.0], [4.601, 7.97, 0.0], [0.0, 0.0, 31.763]], "elements": ["Mg", "Mg", "Mg", "Mg", "Mg", "Mg", "Mg", "Mg", "Mg", "B", "B", "B", "B", "B", "B", "B", "B", "B", "B", "B", "B", "B", "B", "B", "B", "B", "B", "Mg", "Mg", "Mg", "Mg", "Mg", "Mg", "Mg", "Mg", "Mg", "B", "B", "B", "B", "B", "B", "B", "B", "B", "B", "B", "B", "B", "B", "B", "B", "B", "B", "Mg", "Mg", "Mg", "Mg", "Mg", "Mg", "Mg", "Mg", "Mg", "B", "B", "B", "B", "B", "B", "B", "B", "B", "B", "B", "B", "B", "B", "B", "B", "B", "B", "Na", "Na", "Na", "Na", "Na", "Na", "Na", "Na", "Na", "Na", "Na", "Na", "Na", "Na", "Na", "Na", "Na", "Na", "Na", "Na", "Na", "Na", "Na", "Na"], "positions_angstrom": [[3.087, 5.3, 14.14], [6.14, 5.331, 14.102], [9.201, 5.313, 14.146], [1.522, 2.66, 14.165], [4.625, 2.658, 14.149], [7.679, 2.676, 14.147], [4.588, 7.958, 14.105], [3.051, 0.014, 14.151], [6.132, -0.01, 14.149], [7.671, 0.884, 12.489], [3.07, 3.54, 12.487], [6.139, 3.542, 12.478], [6.134, -1.772, 12.477], [1.535, 0.886, 12.481], [4.603, 0.886, 12.487], [9.206, 3.541, 12.481], [4.602, 6.196, 12.467], [7.671, 6.201, 12.475], [9.204, 1.775, 12.485], [4.603, 4.432, 12.476], [7.672, 4.434, 12.475], [7.668, -0.88, 12.482], [3.068, 1.777, 12.489], [6.137, 1.777, 12.486], [10.735, 4.43, 12.473], [6.136, 7.091, 12.47], [4.6, -0.879, 12.489], [3.068, 5.312, 10.728], [6.137, 5.314, 10.724], [9.203, 5.315, 10.728], [1.535, 2.658, 10.732], [4.602, 2.657, 10.732], [7.67, 2.657, 10.731], [0.001, 0.003, 10.725], [3.069, 0.004, 10.73], [6.136, 0.002, 10.732], [7.669, 0.886, 8.992], [3.068, 3.542, 8.992], [6.135, 3.542, 8.992], [6.135, -1.771, 8.992], [1.534, 0.886, 8.992], [4.601, 0.886, 8.992], [9.202, 3.542, 8.992], [4.601, 6.199, 8.992], [7.669, 6.199, 8.992], [9.202, 1.771, 8.992], [4.601, 4.428, 8.992], [7.669, 4.428, 8.992], [7.669, -0.886, 8.992], [3.067, 1.771, 8.992], [6.135, 1.771, 8.992], [10.736, 4.428, 8.992], [6.135, 7.084, 8.992], [4.601, -0.886, 8.992], [3.073, 5.312, 7.206], [6.141, 5.312, 7.206], [9.208, 5.312, 7.206], [1.54, 2.655, 7.206], [4.607, 2.655, 7.206], [7.674, 2.655, 7.206], [0.006, -0.001, 7.206], [3.073, -0.001, 7.206], [6.141, -0.001, 7.206], [7.671, 0.88, 5.5], [3.069, 3.537, 5.5], [6.137, 3.537, 5.5], [6.137, -1.776, 5.5], [1.536, 0.88, 5.5], [4.603, 0.88, 5.5], [9.204, 3.537, 5.5], [4.603, 6.194, 5.5], [7.671, 6.194, 5.5], [9.217, 1.774, 5.5], [4.616, 4.431, 5.5], [7.684, 4.431, 5.5], [7.684, -0.882, 5.5], [3.082, 1.774, 5.5], [6.15, 1.774, 5.5], [10.751, 4.431, 5.5], [6.15, 7.087, 5.5], [4.616, -0.882, 5.5], [9.851, 3.605, 17.13], [12.781, 5.762, 17.177], [15.476, 8.011, 17.136], [13.716, 2.129, 17.19], [16.554, 4.44, 17.114], [11.696, 9.26, 17.129], [7.992, 4.207, 20.256], [10.799, 6.43, 20.231], [13.61, 8.635, 20.245], [11.81, 2.893, 20.237], [14.65, 5.088, 20.25], [17.443, 7.317, 20.224], [9.918, 3.559, 23.289], [12.73, 5.773, 23.289], [15.541, 7.987, 23.289], [13.752, 2.231, 23.289], [16.564, 4.445, 23.289], [11.707, 9.315, 23.289], [8.001, 4.224, 26.265], [10.812, 6.437, 26.265], [13.624, 8.651, 26.265], [11.835, 2.895, 26.265], [14.647, 5.109, 26.265], [17.459, 7.323, 26.265]]}, "work_of_adhesion_is_capped": "The calculated work to part is larger than the metal's own work of cohesion, so the work of adhesion is the latter. The work to part is the interface's, and a margin of under about 0.1 J/m² doesn't settle which would break first.", "run_times": ["search of a film's placings with PET-MAD (105 atoms): 33 s on 16 vCPUs (Intel Xeon).", "r²SCAN+rVV10 relaxation of a slab, 5 runs (24 to 105 atoms): 26 to 142 s each on 16 vCPUs (AMD EPYC, Intel Xeon)."]}